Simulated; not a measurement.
{"series": "TiHCpCl2* + H* → TiCpCl2* + H2* (Cp is cyclopentadienyl, C5H5), on the clean faces of conductors", "what_changes": "the face", "about": "These values are gathered from the members' own records, and the series may have further members that aren't given here. A pair of members is compared in the methods that have both. The methods disagree on it if two put it in opposite orders, each by more than any stated margin, and it's otherwise too close to tell if one is within that margin. Signs are counted likewise. A percentage is null where the mean size is within the margin. Agreement between methods doesn't show that they're right.", "quantities": [{"quantity": "the reaction's energy, in eV", "methods_and_checks": ["Plane-wave PAW DFT. rev-vdW-DF2 made the structures and vibrations, from starts that learned potentials proposed, and r²SCAN+rVV10, optB88-vdW and RPBE are single points on those structures. optB88-vdW is close kin to rev-vdW-DF2, so their agreement shows little, and RPBE has no dispersion, so it binds large fragments too weakly. A star marks what is adsorbed. Each fragment is alone in its cell on a clean face, where a film that grows is crowded and rough. Energies are electronic, with no zero-point energy unless they say so. Against 9 binding energies of H, O and small molecules on Ru, Rh and Ir, derived from measurements, the mean absolute error was 0.33 eV (29% of the mean size) in rev-vdW-DF2, 0.49 (43%) in r²SCAN+rVV10, 0.33 (29%) in optB88-vdW and 0.29 (25%) in RPBE. In rev-vdW-DF2, all of them were too strong. RPBE's error is mostly that of NH₃ and two alkanes, which it binds too weakly or not at all. In rev-vdW-DF2, 7 differences between them of over 0.2 eV (0.61 on average) were 25% off, and 100% had the right sign. So rev-vdW-DF2 missed our pass mark (0.2 eV and 25%, with differences under 50% off and 85% right in sign). Trends between faces are barely tested. No measured case had a halogen, a precursor or a large ligand, or was on Mo or a compound. In all 26 whole reactions that were checked against tabulated enthalpies (of metal halides, carbonyls and RuO₄), all four methods put the way from the gaseous precursor to the film too far uphill, by a mean 1.6 to 1.9 eV a molecule (47% to 57% of the mean size). Their spread doesn't show this error, and how it's shared among the steps is unknown."], "members": [{"member": "Al₃Ti(110)", "note": "TiHCpCl2* has a moment in r²SCAN+rVV10 that differs from rev-vdW-DF2's by over 2 μB, so that energy may include the slab's own magnetism. TiCpCl2* has a moment in r²SCAN+rVV10 that differs from rev-vdW-DF2's by over 2 μB, so that energy may include the slab's own magnetism.", "rev-vdW-DF2": 0.37, "r²SCAN+rVV10": 0.41, "optB88-vdW": 0.32, "RPBE": 0.07}, {"member": "γ-TiAl(110)", "note": "TiHCpCl2* has a moment, but r²SCAN+rVV10 would make the whole slab a magnet. So that method ran without spin, and its energy includes rev-vdW-DF2's change with spin, of -0.06 eV. TiHCpCl2* has a moment in RPBE that differs from rev-vdW-DF2's by over 2 μB, so that energy may include the slab's own magnetism. TiCpCl2* has a moment, but r²SCAN+rVV10 would make the whole slab a magnet. So that method ran without spin, and its energy includes rev-vdW-DF2's change with spin, of -0.02 eV. TiCpCl2* has a moment in RPBE that differs from rev-vdW-DF2's by over 2 μB, so that energy may include the slab's own magnetism.", "rev-vdW-DF2": 0.83, "r²SCAN+rVV10": 0.98, "optB88-vdW": 0.8, "RPBE": 0.55}], "agreement": {"margin": 0.05, "all methods but RPBE": {"on_each_member's_sign": {"agree": 2, "disagree": 0}, "on_each_pair's_order": {"agree": 1, "disagree": 0}}, "all methods": {"on_each_member's_sign": {"agree": 2, "disagree": 0}, "on_each_pair's_order": {"agree": 1, "disagree": 0}}, "r²SCAN+rVV10 against rev-vdW-DF2": {"on_each_member's_sign": {"agree": 2, "disagree": 0}, "on_each_pair's_order": {"agree": 1, "disagree": 0}, "mean_difference": 0.095, "mean_absolute_difference_as_percent_of_the_mean_size": 15.8, "mean_absolute_difference_in_changes_between_members_as_percent_of_their_mean_size": 23.9}, "optB88-vdW against rev-vdW-DF2": {"on_each_member's_sign": {"agree": 2, "disagree": 0}, "on_each_pair's_order": {"agree": 1, "disagree": 0}, "mean_difference": -0.04, "mean_absolute_difference_as_percent_of_the_mean_size": 6.7, "mean_absolute_difference_in_changes_between_members_as_percent_of_their_mean_size": 4.3}, "RPBE against rev-vdW-DF2": {"on_each_member's_sign": {"agree": 2, "disagree": 0}, "on_each_pair's_order": {"agree": 1, "disagree": 0}, "mean_difference": -0.29, "mean_absolute_difference_as_percent_of_the_mean_size": 48.3, "mean_absolute_difference_in_changes_between_members_as_percent_of_their_mean_size": 4.3}}}, {"quantity": "the barrier, as the rise from the reactants to the highest of them, the top and the products, in eV", "methods_and_checks": ["Plane-wave PAW DFT. rev-vdW-DF2 made the structures and vibrations, from starts that learned potentials proposed, and r²SCAN+rVV10, optB88-vdW and RPBE are single points on those structures. optB88-vdW is close kin to rev-vdW-DF2, so their agreement shows little, and RPBE has no dispersion, so it binds large fragments too weakly. A star marks what is adsorbed. Each fragment is alone in its cell on a clean face, where a film that grows is crowded and rough. Energies are electronic, with no zero-point energy unless they say so. Against 15 barriers of small molecules on Ru, Rh, Ir and NiAl, derived from measurements (three are those of functionals that match molecular beams, one of them RPBE), the mean absolute error was 0.41 eV (46% of the mean size) in rev-vdW-DF2, 0.50 (55%) in r²SCAN+rVV10, 0.35 (39%) in optB88-vdW and 0.16 (18%) in RPBE. On average rev-vdW-DF2 put the 7 from the gas 0.56 eV (77%) too low, the 5 splittings on the surface 0.29 eV (31%) too low and the 3 recombinations 0.28 eV (22%) too high. In rev-vdW-DF2, 29 differences between them of over 0.2 eV (0.87 on average) were 58% off, and 86% had the right sign. So rev-vdW-DF2 missed our pass mark (0.2 eV and 25%, with differences under 50% off and 85% right in sign). RPBE met it. Trends between faces are barely tested. No measured case had a halogen, a precursor or a large ligand, or was on Mo or a silicide. In all 26 whole reactions that were checked against tabulated enthalpies (of metal halides, carbonyls and RuO₄), all four methods put the way from the gaseous precursor to the film too far uphill, by a mean 1.6 to 1.9 eV a molecule (47% to 57% of the mean size). Their spread doesn't show this error, and how it's shared among the steps is unknown."], "members": [{"member": "Al₃Ti(110)", "note": "On the lowest proposed path DFT found no saddle, and its products relaxed straight back to the reactants. The path may rise further, so the barrier is a lower bound for it. TiHCpCl2* has a moment in r²SCAN+rVV10 that differs from rev-vdW-DF2's by over 2 μB, so that energy may include the slab's own magnetism. TiCpCl2* has a moment in r²SCAN+rVV10 that differs from rev-vdW-DF2's by over 2 μB, so that energy may include the slab's own magnetism.", "rev-vdW-DF2": 0.79, "r²SCAN+rVV10": 0.78, "optB88-vdW": 0.83, "RPBE": 0.73}, {"member": "γ-TiAl(110)", "note": "On the lowest proposed path DFT couldn't converge this step's saddle, so the barrier is only an estimate, which may be too high or too low. TiHCpCl2* has a moment, but r²SCAN+rVV10 would make the whole slab a magnet. So that method ran without spin, and its energy includes rev-vdW-DF2's change with spin, of -0.06 eV. TiHCpCl2* has a moment in RPBE that differs from rev-vdW-DF2's by over 2 μB, so that energy may include the slab's own magnetism. TiCpCl2* has a moment, but r²SCAN+rVV10 would make the whole slab a magnet. So that method ran without spin, and its energy includes rev-vdW-DF2's change with spin, of -0.02 eV. TiCpCl2* has a moment in RPBE that differs from rev-vdW-DF2's by over 2 μB, so that energy may include the slab's own magnetism. The top has a moment, but r²SCAN+rVV10 would make the whole slab a magnet. So that method ran without spin, and its energy includes rev-vdW-DF2's change with spin, of -0.01 eV. The top has a moment in RPBE that differs from rev-vdW-DF2's by over 2 μB, so that energy may include the slab's own magnetism.", "rev-vdW-DF2": 1.03, "r²SCAN+rVV10": 1.08, "optB88-vdW": 1.1, "RPBE": 1.03}], "agreement": {"margin": 0.05, "all methods but RPBE": {"on_each_member's_sign": {"agree": 2, "disagree": 0}, "on_each_pair's_order": {"agree": 1, "disagree": 0}}, "all methods": {"on_each_member's_sign": {"agree": 2, "disagree": 0}, "on_each_pair's_order": {"agree": 1, "disagree": 0}}, "r²SCAN+rVV10 against rev-vdW-DF2": {"on_each_member's_sign": {"agree": 2, "disagree": 0}, "on_each_pair's_order": {"agree": 1, "disagree": 0}, "mean_difference": 0.02, "mean_absolute_difference_as_percent_of_the_mean_size": 3.3, "mean_absolute_difference_in_changes_between_members_as_percent_of_their_mean_size": 25.0}, "optB88-vdW against rev-vdW-DF2": {"on_each_member's_sign": {"agree": 2, "disagree": 0}, "on_each_pair's_order": {"agree": 1, "disagree": 0}, "mean_difference": 0.055, "mean_absolute_difference_as_percent_of_the_mean_size": 6.0, "mean_absolute_difference_in_changes_between_members_as_percent_of_their_mean_size": 12.5}, "RPBE against rev-vdW-DF2": {"on_each_member's_sign": {"agree": 2, "disagree": 0}, "on_each_pair's_order": {"agree": 1, "disagree": 0}, "mean_difference": -0.03, "mean_absolute_difference_as_percent_of_the_mean_size": 3.3, "mean_absolute_difference_in_changes_between_members_as_percent_of_their_mean_size": 25.0}}}]}